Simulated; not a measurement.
{"formula": "Mg2AsN3", "space_group": "Cmc2_1", "property": "point defect", "of": {"defect": "Mo on As's site"}, "method": {"name": "r²SCAN supercell at one k-point, searched from several starting structures in PBEsol, relaxed in VASP, given its energies by single points in our DFT code, corrected for its size, and set against HSE06's band edges", "program": "VASP 6.6.1 for the supercells' structures, with our DFT code for their energies, our DFT code for the band edges and the permittivity, and pydefect 0.10.1 for the correction", "known_error": "Twenty donors' levels were 0.15 eV from measured ones on average, but the seven deeper than 0.1 eV were 0.4 off and the worst 1.4; formation energies were 0.5 eV off for Schottky and Frenkel pairs, nearly all in halides, and a like calculation of neutral oxygen vacancies was 0.8 eV off. All those tests but the oxygen vacancies' had VASP's energies for the supercells, and not our DFT code's. The cells weren't relaxed again in our DFT code, which would usually change the energies only slightly. A capture's relaxation and emission peak are more sensitive to that."}, "notes": ["Charges from +1 to −1 were calculated, in a supercell of 72 atoms whose images lie 9.9 Å apart. There, at one mean-value k-point, away from Γ, VASP relaxed eleven defect structures with PBEsol, and then, with r²SCAN, the best at each charge that the defect held. A relaxation stops, often at its first step in the second functional, once it is predicted to gain under 4 meV more in the first or 8 meV in the second, and that gain is counted. One that runs out of steps may have up to 50 meV left. The size correction (after Kumagai and Oba) uses a static permittivity of 7.6 to 10.5 by axis.", "Where Mo has a partly filled d or f shell, its levels are less sure, since r²SCAN misplaces such a shell.", "Each charge's spin was chosen at a k-point that splits degenerate levels, and in PBEsol unless another came close there, so a higher one may be the true one. Only the nearest neighbours are listed, so longer bonds may be left out. HSE06 often makes so wide a gap too narrow, by a few tenths of an eV or, in the widest, by over 2 eV, so levels may lie further from one edge or both than is given, and one just inside the true gap may be missed. The edges' error also passes into the formation energies of charged states, and of those with a shallow or localised carrier.", "The remaining notes are on the crystal's structure and ground state.", "The gap in r²SCAN is typically 20 to 30% too narrow, by our tests."], "caution": "Some of these results are doubtful; see the notes after them.", "values": {"host_band_gap_eV": 4.1, "stable_charges": [1, 0, -1], "transition_levels": [{"charges": "+1/0", "above_valence_band_eV": 2.37, "below_conduction_band_eV": 1.73}, {"charges": "0/-1", "above_valence_band_eV": 3.91, "below_conduction_band_eV": 0.19}], "formation_energy_with_fermi_level_at_valence_band_top_eV": {"+1": -0.96, "0": 1.42, "-1": 5.33}, "formation_energy_with_fermi_level_in_mid_gap_eV": 1.1, "growth_for_these_energies": {"chemical_potentials_from_elements_at_0_K_eV": {"Mo": -2.37, "As": -0.05}, "in_equilibrium_with": ["solid MgAs₄ from the Materials Project", "solid Mg₃AsN from the Materials Project", "solid Mg₃MoN₄ from the Materials Project"]}, "unpaired_electrons": {"+1": 0, "0": 1, "-1": 0}, "capture_of_a_carrier": {"charge_before": 0, "captures": "hole", "zero_phonon_line_eV": 2.37, "relaxation_energy_eV": 0.72, "mean_phonon_energy_meV": 83, "huang_rhys_factor": null, "classical_barrier_to_nonradiative_capture_eV": null, "emission_peak_if_radiative_eV": 1.66, "emission_width_at_300_K_eV": 0.6}}, "structure": {"cell": {"a": 9.93, "b": 5.745, "c": 5.036}, "sites": [["Mg", "8b", 0.1661, 0.163, 0], ["As", "4a", 0, 0.3334, 0.5005], ["N", "4a", 0, 0.3675, 0.8674], ["N", "8b", 0.1494, 0.1884, 0.4138]], "relaxed_in": "r²SCAN", "starting_structure": "a calculated one, made by putting other elements into a structure from the Materials Project or the Crystallography Open Database and relaxing it with the learned potential PET-OMat"}, "ground_state": {"method": "r²SCAN", "program": "our DFT code", "energy_above_hull_meV_per_atom": 0, "magnetic_order": "none"}, "notes_on_the_results": {"notes": ["Aligned by the mean electrostatic potential, HSE06's valence-band top lies 0.63 eV below r²SCAN's, and its conduction-band bottom 0.19 eV above r²SCAN's, whose gap is 3.28 eV with the supercell's settings. Unless it is said below, a deep level stays put while those edges move, so its depth changes by that edge's shift.", "The formation energies and levels are from single points in our DFT code with r²SCAN, at the same k-point, on the structures that VASP relaxed: the perfect cell's and the defect's at charges of +1, 0 and −1. The elements' energies are our DFT code's too, as the chemical potentials are. The structures, the spins, the orbitals that decide which states count and the relaxation that follows a capture are VASP's. So are r²SCAN's own gap and band edges above.", "At a charge of +1, it has 4 N at 1.81 to 1.92 Å, where As had 4 N at 1.76 to 1.86 Å. At a charge of 0, with one unpaired electron and 85% of the atoms' spin on one Mo, it has 4 N at 1.84 to 1.99 Å, where As had 4 N at 1.76 to 1.86 Å. At a charge of −1, it has 4 N at 1.85 to 2.06 Å, where As had 4 N at 1.76 to 1.86 Å.", "By these energies the crystal can't form from N₂ at 1000 K and 1 bar (−1.03 eV for N), so the growth that needs the least of that gas is taken, whether or not it is the best.", "At a charge of 0 the defect can capture a hole from the valence-band top, which frees 2.37 eV. The atoms then move, by 1.4 amu^½ Å in mass-weighted distance, and give 0.72 eV to phonons, so the emission peaks at 1.66 eV. Of that relaxation, 0.22 eV is the correction for the cell's size, mostly for the ions' polarisation beyond it. The motion and its forces are only those within the cell. By the forces that set off that motion, the phonons' mean energy is 83 meV. That makes the band 0.58 eV wide at half its height in the cold, and 0.60 eV at 300 K. The classical barrier to capture and the Huang–Rhys factor are too sensitive to the small forces that were left on the initial structure to be given. Any error in HSE06's gap passes into these energies. Stiff modes rule the phonons' mean energy, so a Huang–Rhys factor made from it would be a lower bound. This isn't the light of a transition within Mo's own d or f shells, which wasn't calculated. In our tests in GaN, this method's emission peaks were 0.15 to 0.9 eV too low.", "With the Fermi level less than 0.96 eV above the valence-band top its energy is below zero, so it would form until it had pushed the Fermi level back."]}, "run_times": {"this_property": ["Our DFT code, r²SCAN single point (12 atoms, 72 k-points): 6 s on 4 vCPUs (Intel Xeon 6975P-C).", "Our DFT code, HSE06 single point with band energies (12 atoms, 36 k-points, bands at 3 k-points): 38 s on 16 vCPUs (Intel Xeon).", "Our DFT code, r²SCAN single point with band energies (12 atoms, 126 k-points, bands at 4 k-points): 8 s on 4 vCPUs (AMD EPYC 9R14).", "Our DFT code, r²SCAN DFPT Γ-point phonons, permittivity and Born charges with their ground state (12 atoms, 72 k-points, further k-points of its own for the field's response): 28 s on 16 vCPUs (AMD EPYC).", "pydefect, finite-size charge corrections, 12 runs: 2 s each on 4 vCPUs (Intel Xeon), summing to 24 s.", "Our DFT code, r²SCAN single point, 4 runs (72 atoms, 1 k-point): from 17 s to 37 s (spin-polarised) on 4 vCPUs (Intel Xeon), summing to 95 s.", "Its runs, timed or not, include those on the perfect crystal, and any on an element, but not those behind its hull of competing phases."]}}